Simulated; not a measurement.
{"formula": "HfTiCo2Ir2Zn2", "space_group": "P-4m2", "property": "magnetic moments under pressure", "method": {"name": "r²SCAN, from cells of slightly less and more volume with the shape and atoms relaxed, at 0 K", "program": "dft", "known_error": "In our tests of r²SCAN on three strongly magnetic metals, the net moment's fall with pressure was within 12% of the measured one in two of them, but three times too small in YFe₂, and in 29 crystals whose d ln m/d ln V was 1 or more, another meta-GGA found no magnetic order in half, and typically differed by a factor of two in the rest."}, "notes": ["The values leave out spin–orbit coupling.", "The remaining notes are on the crystal's structure and ground state.", "r²SCAN puts the magnetic metals Cr, Fe and Co too low in energy beside many of their compounds, so one that has been made can seem unstable, most of all where that element is among its competing phases.", "r²SCAN can give a metal moments that are too large, or that the real one lacks, and can choose the wrong order."], "structure": {"cell": {"a": 4.303, "c": 6.044}, "sites": [["Hf", "1a", 0, 0, 0], ["Ti", "1c", 0.5, 0.5, 0.5], ["Co", "2g", 0, 0.5, 0.2601], ["Ir", "2g", 0, 0.5, 0.7395], ["Zn", "1b", 0.5, 0.5, 0], ["Zn", "1d", 0, 0, 0.5]], "relaxed_in": "r²SCAN", "starting_structure": "a calculated one from the Open Quantum Materials Database"}, "values": {"log_moment_slope_with_log_volume": 3.3, "hydrostatic_bulk_modulus_GPa": 184}, "ground_state": {"method": "r²SCAN", "program": "dft", "energy_above_hull_meV_per_atom": 48, "magnetic_order": "antiferromagnetic"}, "notes_on_the_results": {"notes": ["With 2% less and more volume (steps of 0.02 in ln V), and the shape and atoms relaxed, in the same magnetic order, the pressure changes by +3.84 and −3.52 GPa, which is a bulk modulus of 184 GPa. Each 1% of volume changes a by 0.35% and c by 0.29%.", "The integral of the spin density's size, which is 0.40 μB per atom, changes by −6.99% when squeezed and by +6.22% when stretched, so d ln m/d ln V is 3.30."]}, "run_times": {"this_property": ["r²SCAN relaxation in a fixed cell, 6 runs (16 atoms, 432 k-points, spin-polarised): from 47 s (1 step) to 2.5 min (4 steps) on 16 vCPUs (AMD EPYC), summing to 8.9 min."]}}